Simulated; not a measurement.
{"formula": "BaAgCuF6", "space_group": "P312", "property": "effective masses", "method": {"name": "r²SCAN without spin–orbit coupling or phonons, as the bare bands' conductivity masses, averaged over each edge's carriers at 300 K", "program": "The DFT code and BoltzTraP2 26.3.1", "known_error": "We have no test on magnets or on bands as narrow as its electrons' and holes', whose masses depend strongly on the functional, and whose real carriers often hop as small polarons."}, "notes": ["A carrier's mass is the harmonic mean over directions.", "The distance to the next band is the least at one k-point, among the states within 0.1 eV of the edge.", "A density-of-states mass is that of one band with both spins which would hold as many carriers.", "Spin–orbit coupling splits a degenerate valence top, and can make the holes' density-of-states mass lighter.", "The moments are held in their order, which a real crystal may have lost at 300 K. Another order, even of nearly the same energy, can halve or double a heavy mass.", "Values are capped at 50 mₑ. A heavier mass is only rough, and the interpolation's noise can make it far too light.", "Coordinates of k are in the reciprocal axes of the conventional cell.", "The remaining notes are on the crystal's structure and ground state.", "r²SCAN can choose the wrong magnetic order, or give one to a crystal that really has none."], "caution": "Some of these results are doubtful; see the notes after them.", "values": {"electron_mass_mₑ": 4.9, "electron_masses_by_direction_mₑ": {"in the ab plane": 4.0, "along c": 9.1}, "electron_density_of_states_mass_mₑ": 3.9, "effective_density_of_conduction_states_at_300_K_per_cm3": 1.9e+20, "conduction_bottom_at": "near k = (0.33, 0.33, 0.04)", "distance_to_the_next_conduction_band_of_its_spin_eV": 0.13, "distance_to_the_conduction_bottom_of_the_other_spin_eV": 3.34, "hole_mass_mₑ": 28, "hole_masses_by_direction_mₑ": {"in the ab plane": 23, "along c": "over 50"}, "hole_density_of_states_mass_mₑ": 19, "effective_density_of_valence_states_at_300_K_per_cm3": 2.1e+21, "valence_top_at": "Γ", "distance_to_the_next_valence_band_of_its_spin_eV": 0.0, "distance_to_the_valence_top_of_the_other_spin_eV": 0.18}, "structure": {"cell": {"a": 5.765, "c": 5.201}, "sites": [["Ag", "1a", 0, 0, 0], ["Ba", "1d", "1/3", "2/3", 0.5], ["Cu", "1e", "2/3", "1/3", 0], ["F", "6l", 0.3899, 0.0623, 0.7923]], "relaxed_in": "r²SCAN", "starting_structure": "a calculated one from the Alexandria database"}, "ground_state": {"method": "r²SCAN", "program": "dft", "energy_above_hull_meV_per_atom": 61, "magnetic_order": "ferromagnetic", "kind_of_order_is_decided_in_this_method": false}, "notes_on_the_results": {"notes": ["Holes, whose edge lies at Γ: 22.6 mₑ in the ab plane and 53 along c, with a harmonic mean of 27.9. Their density-of-states mass, that of one band with both spins which would hold as many carriers as all their valleys do, is 19.4 mₑ. Two bands of one spin meet at the edge. The other spin's edge lies about 0.18 eV lower.", "The gap of these bands, 0.42 eV, is well under HSE06's, 1.42, but HSE06 can overstate the gaps of such compounds, so either may be the nearer.", "The real crystal may be a metal, without these band edges.", "The remaining notes are on the crystal's structure and ground state.", "The magnetic order is undecided, since the lowest states are too close to rank with confidence.", "The gap depends on the order: in r²SCAN and on the same k-points, another state, with opposed spins and no net moment, has a gap that is 0.06 eV wider.", "Without a U, the gap in r²SCAN of a compound with moments on an open d shell can be several times too narrow."]}, "run_times": {"this_property": ["r²SCAN single point with band energies, 4 runs (9 atoms, 392 k-points, spin-polarised): from 15 s (bands at 52 k-points) to 40 s (bands at 320 k-points) on 16 vCPUs (AMD EPYC), summing to 1.9 min.", "r²SCAN single point with band energies, 2 runs (9 atoms, 392 k-points, spin-polarised): 27 s (bands at 2 k-points) and 28 s (bands at 7 k-points) on 4 vCPUs (AMD EPYC).", "BoltzTraP2, band interpolation and Boltzmann transport (9 atoms, 6 bands, 165 irreducible k-points): 11 s on 4 vCPUs (AMD EPYC).", "Together these used 35 vCPU-minutes."]}}